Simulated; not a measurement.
{"subject": "A step of wet etching: the Si–N bond of Si(NH₂)₃–NH₂, attacked in water by water, with 6 further water molecules", "context": "The cluster is a free molecule that stands for one site of silicon nitride, with no lattice to hold it. The etchant is met in rinses and every aqueous bath. Clusters and etchants are crossed systematically, so this needn't be a workable etch, and one step's rate isn't a film's etch rate.", "cluster_smiles": "N[Si:1](N)(N)[NH2:2]", "etchant_smiles": "[OH2:3]", "numbered_atoms": "1 is the centre, 2 leaves it, and 3 or an atom like it attacks. Protons on N, O, S and halogens are free to move, so the names are of the starting forms.", "total_charge": 0, "method": {"search": "A learned potential (OrbMol-v2), with a correction for the solvent that we fitted to DFT, searched at random for the complexes, intermediates and saddles, with protons passing directly or by way of the other molecules. It kept only paths on which the named etchant breaks the named bond, though a water may bind the centre too, and which leave the cluster's other bonds whole. So an attack by another of the molecules, on another bond or on a capping group may be faster. Most of that search ran on a quicker network that we taught to copy the potential, which then refined the lowest. All structures are closed shells, so no path by way of radicals, or of the solid's own electrons and holes, was searched.", "structures_and_vibrations": "B3LYP-D4 in PySCF, in a C-PCM continuum of water with SMD's radii (but at least 2 Å for metals), then converged the lowest candidates, followed each saddle downhill to both its ends by relaxations in short steps, and gave the vibrations, by differences of its forces. Its basis is def2-SVP on H to F, and def2-TZVP on heavier atoms without the main groups' f functions, with diffuse functions on N, chalcogens and halogens. Every structure, vibration and energy here is from DFT or beyond. ", "energies": "Final energies are single points by PySCF, in the def2-TZVPD basis with density fitting, in SMD's continuum of water at 25 °C, with SMD18's radii for Br and I and at least 2 Å for each metal. Elements past Kr have def2's scalar-relativistic core potentials, and there is no other relativity, no spin–orbit coupling and no counterpoise correction. The second continuum is C-PCM, with 1.2 times the van der Waals radii (1.32 Å for H, and at least 2.4 Å for metals) and no surface tensions. The values in a vacuum are on the same structures. There most ions with two or more negative charges don't bind their last electrons, which only the basis holds in. CCSD(T) is a composite estimate of its basis limit in a vacuum, with ωB97M-V's solvation energy added: Hartree–Fock in quadruple zeta, MP2's correlation extrapolated from triple and quadruple zeta (both by PySCF), and Psi4's DLPNO-CCSD(T) less its local MP2 in triple zeta, with its normal cut-offs, but for a tight one on pairs and looser ones on triples. The bases are jun-cc-pV(n+d)Z for H, B to F and Al to Cl, cc-pwCVnZ for the d block, and aug-cc-pwCVnZ less its highest diffuse shell for the heavier p block, with core potentials from Cu on. The d block's outer cores and the heavier p block's d shells are correlated, and other cores are frozen. On 14 small reactions of ours, the local approximation was 0.014 eV (0.6% of their mean size) from canonical CCSD(T) on average, and at most 0.04 eV (3%), and bound every complex a little too weakly.", "charges_and_bond_orders": "Charges, Wiberg's bond orders (both in intrinsic atomic orbitals) and frontier levels are ωB97M-V's in SMD. Atoms are numbered by their lines in that point's own structure, and angles are in degrees.", "free_energies": "A free energy adds to each method's energy the zero-point and thermal terms of a rigid rotor and harmonic oscillator, with Grimme's free-rotor entropy for soft modes, at 1 mol/L. Each state is the lowest arrangement that was found for it, with no symmetry number or entropy of conformers, so values are for one bond. Changes of conformer and of hydrogen bonds, the moves of protons away from an intermediate's centre or within the reactants' and products' complexes, and a metal's uptake of water are all taken to be fast.", "barriers_and_rates": "The barrier is the largest rise in free energy along the path, from the separate reactants, their complex, or any intermediate that is reached before that rise's top. B3LYP-D4, with estimated thermal terms, judges which minima off the path are so reached. But where such a minimum seemed deep enough to raise the barrier, and its way in lay within about 30 kJ/mol of that top, ωB97M-V at 25 °C settles it for all methods. Every method's barrier is along the path that is lowest by ωB97M-V, which needn't be its own lowest. Rates are Eyring's, with no tunnelling or recrossing. The continuum is that of pure water at 25 °C at every temperature, which is a rough stand-in for a hot or concentrated bath, and its own entropy is counted in the energy. Bringing molecules together costs a gas's entropy here, so a barrier from the separate reactants probably grows too fast with temperature, by roughly 15 kJ/mol in 100 K, and these rates give no reliable activation energy."}, "known_errors": "These calculations missed their check against measurements, in every method. On 31 measured rates of molecules in water, ωB97M-V's barriers are 13 kJ/mol (17%) off on average, which is over a hundredfold in rate. It orders 49 of 53 clearly different pairs of molecules' rates rightly, but its differences are about as far off as the measured ones are large. Against 19 etch rates of Si, Ge and their compounds, each taken as one site's barrier, it's 27 kJ/mol (30%) off, and orders only 16 of 21 clear pairs rightly, so it doesn't predict selectivities. Its 22 activation energies are 30 kJ/mol (51%) too low on average. No molecule tested an oxidation, fluoride's attack on Si, or any bond of Si or Ge but Si–O, and nothing tested HfO₂, ZrO₂, a low-k film or any III–V compound but AlN. For Si–N bonds, ωB97M-V's barriers are 38 kJ/mol (40%) too low on average against six etch rates of silicon nitride, and they wrongly make it faster than silica in dilute HF. In our own tests, three new searches in place of the one, with an earlier and less thorough way of following them up, moved 102 barriers by 4 kJ/mol (6%) on average, 13 of them by over 10, and by at most 26. Converging and vibrating the structures again in a triple-zeta basis on every atom moved 21 smaller cases' barriers by 1.2 kJ/mol (1.4%) on average, and by at most 4. The forces leave out the grid's response. Adding it, on a finer grid, moved 34 structures' free energies by 0.3 kJ/mol on average (0.4% of a typical barrier), and by at most 3.", "separate_reactants": {"about": "The zero of every level is the cluster alone at 1 mol/L, and the etchant together with its waters at 7.9 mol/L, which is pure water's 55.3 shared among such clusters, each in the continuum.", "cluster": {"centre": "Si2", "centre's_charge": 1.73, "centre's_neighbours": [{"atoms": "Si2–N5", "group": "NH₂, which leaves", "length_ang": 1.724, "bond_order": 0.8, "charge": -1.06, "hydrogen_bonds_accepted": 0}, {"atoms": "Si2–N1", "group": "NH₂", "length_ang": 1.724, "bond_order": 0.8, "charge": -1.06, "hydrogen_bonds_accepted": 0, "angle_from_the_leaving_atom": 103}, {"atoms": "Si2–N3", "group": "NH₂", "length_ang": 1.724, "bond_order": 0.8, "charge": -1.06, "hydrogen_bonds_accepted": 0, "angle_from_the_leaving_atom": 103}, {"atoms": "Si2–N4", "group": "NH₂", "length_ang": 1.724, "bond_order": 0.8, "charge": -1.06, "hydrogen_bonds_accepted": 0, "angle_from_the_leaving_atom": 123}], "highest_filled_eV": -9.204, "lowest_empty_eV": 0.841}, "etchant_with_its_waters": {"molecules": "7 H₂O", "highest_filled_eV": -11.264}}, "mechanism": "associative: the centre takes a new group, and the bond breaks afterwards", "lowest_path_found": [{"point": "the reactants' complex", "molecules": "SiH₈N₄ + 7 H₂O", "free_energy_at_25_C_kJ_per_mol": {"ωB97M-V": 11.5, "PBE0-D3(BJ)": -3.0, "r²SCAN-D4": 0.0, "LC-ωPBE-D3(BJ)": 5.4, "ωB97M-V in C-PCM": 25.0}, "energy_without_thermal_terms_by_ωB97M-V_kJ_per_mol": -50.5, "centre": "Si2", "centre's_charge": 1.76, "centre's_neighbours": [{"atoms": "Si2–N5", "group": "NH₂, which leaves", "length_ang": 1.735, "bond_order": 0.77, "charge": -1.02, "hydrogen_bonds_accepted": 1}, {"atoms": "Si2–N1", "group": "NH₂", "length_ang": 1.724, "bond_order": 0.79, "charge": -1.01, "hydrogen_bonds_accepted": 1, "angle_from_the_leaving_atom": 109}, {"atoms": "Si2–N3", "group": "NH₂", "length_ang": 1.73, "bond_order": 0.78, "charge": -1.01, "hydrogen_bonds_accepted": 1, "angle_from_the_leaving_atom": 104}, {"atoms": "Si2–N4", "group": "NH₂", "length_ang": 1.74, "bond_order": 0.76, "charge": -1.01, "hydrogen_bonds_accepted": 1, "angle_from_the_leaving_atom": 119}]}, {"point": "saddle 1", "what": "Between the two ends of its descents, Si2–O12 forms.", "unstable_mode_per_cm": "129i", "that_mode_mostly_changes": ["Si2–O12"], "free_energy_at_25_C_kJ_per_mol": {"ωB97M-V": 71.0, "PBE0-D3(BJ)": 62.0, "r²SCAN-D4": 56.8, "LC-ωPBE-D3(BJ)": 63.8, "ωB97M-V in C-PCM": 86.9}, "energy_without_thermal_terms_by_ωB97M-V_kJ_per_mol": 21.0, "centre": "Si2", "centre's_charge": 1.75, "centre's_neighbours": [{"atoms": "Si2–N5", "group": "NH₂, which leaves", "length_ang": 1.722, "bond_order": 0.8, "charge": -1.0, "hydrogen_bonds_accepted": 1}, {"atoms": "Si2–N1", "group": "NH₃", "length_ang": 1.842, "bond_order": 0.54, "charge": -0.78, "hydrogen_bonds_accepted": 0, "angle_from_the_leaving_atom": 108}, {"atoms": "Si2–N3", "group": "NH₂", "length_ang": 1.744, "bond_order": 0.76, "charge": -1.01, "hydrogen_bonds_accepted": 1, "angle_from_the_leaving_atom": 108}, {"atoms": "Si2–N4", "group": "NH₂", "length_ang": 1.69, "bond_order": 0.88, "charge": -1.03, "hydrogen_bonds_accepted": 0, "angle_from_the_leaving_atom": 124}, {"atoms": "Si2–O12", "group": "OH", "length_ang": 2.606, "bond_order": 0.14, "charge": -0.93, "hydrogen_bonds_accepted": 2, "angle_from_the_leaving_atom": 76}]}, {"point": "intermediate 1", "what": "an adduct", "molecules": "SiH₁₀N₄O + 6 H₂O", "free_energy_at_25_C_kJ_per_mol": {"ωB97M-V": -5.8, "PBE0-D3(BJ)": -12.8, "r²SCAN-D4": -19.4, "LC-ωPBE-D3(BJ)": -10.2, "ωB97M-V in C-PCM": 4.9}, "energy_without_thermal_terms_by_ωB97M-V_kJ_per_mol": -79.8, "note": "It's the same molecule as intermediate 2, but for its conformer and any protons away from the centre, with a like group named as the one that leaves. So no saddle need be crossed between them.", "centre": "Si2", "centre's_charge": 1.72, "centre's_neighbours": [{"atoms": "Si2–N5", "group": "NH₂, which leaves", "length_ang": 1.756, "bond_order": 0.75, "charge": -1.0, "hydrogen_bonds_accepted": 1}, {"atoms": "Si2–N1", "group": "NH₂", "length_ang": 1.758, "bond_order": 0.74, "charge": -1.0, "hydrogen_bonds_accepted": 1, "angle_from_the_leaving_atom": 125}, {"atoms": "Si2–N3", "group": "NH₃", "length_ang": 2.103, "bond_order": 0.35, "charge": -0.77, "hydrogen_bonds_accepted": 0, "angle_from_the_leaving_atom": 85}, {"atoms": "Si2–N4", "group": "NH₂", "length_ang": 1.811, "bond_order": 0.65, "charge": -1.0, "hydrogen_bonds_accepted": 1, "angle_from_the_leaving_atom": 94}, {"atoms": "Si2–O12", "group": "OH", "length_ang": 1.688, "bond_order": 0.68, "charge": -0.89, "hydrogen_bonds_accepted": 1, "angle_from_the_leaving_atom": 117}]}, {"point": "intermediate 2", "what": "an adduct", "molecules": "SiH₁₀N₄O + 6 H₂O", "free_energy_at_25_C_kJ_per_mol": {"ωB97M-V": -9.7, "PBE0-D3(BJ)": -18.7, "r²SCAN-D4": -22.6, "LC-ωPBE-D3(BJ)": -16.3, "ωB97M-V in C-PCM": 0.0}, "energy_without_thermal_terms_by_ωB97M-V_kJ_per_mol": -79.2, "note": "It's the same molecule as intermediate 1, but for its conformer and any protons away from the centre, with a like group named as the one that leaves. So no saddle need be crossed between them.", "centre": "Si2", "centre's_charge": 1.72, "centre's_neighbours": [{"atoms": "Si2–N5", "group": "NH₃, which leaves", "length_ang": 2.075, "bond_order": 0.38, "charge": -0.78, "hydrogen_bonds_accepted": 0}, {"atoms": "Si2–N1", "group": "NH₂", "length_ang": 1.757, "bond_order": 0.75, "charge": -1.0, "hydrogen_bonds_accepted": 1, "angle_from_the_leaving_atom": 87}, {"atoms": "Si2–N3", "group": "NH₂", "length_ang": 1.762, "bond_order": 0.73, "charge": -1.0, "hydrogen_bonds_accepted": 1, "angle_from_the_leaving_atom": 85}, {"atoms": "Si2–N4", "group": "NH₂", "length_ang": 1.765, "bond_order": 0.72, "charge": -1.0, "hydrogen_bonds_accepted": 1, "angle_from_the_leaving_atom": 87}, {"atoms": "Si2–O11", "group": "OH", "length_ang": 1.745, "bond_order": 0.59, "charge": -0.92, "hydrogen_bonds_accepted": 1, "angle_from_the_leaving_atom": 178}]}, {"point": "saddle 2", "what": "Between the two ends of its descents, Si2–N5 breaks.", "unstable_mode_per_cm": "92i", "that_mode_mostly_changes": ["Si2–N5"], "free_energy_at_25_C_kJ_per_mol": {"ωB97M-V": -6.2, "PBE0-D3(BJ)": -11.9, "r²SCAN-D4": -15.1, "LC-ωPBE-D3(BJ)": -8.2, "ωB97M-V in C-PCM": 0.7}, "energy_without_thermal_terms_by_ωB97M-V_kJ_per_mol": -63.8, "centre": "Si2", "centre's_charge": 1.77, "centre's_neighbours": [{"atoms": "Si2–N5", "group": "NH₃, which leaves", "length_ang": 2.624, "bond_order": 0.16, "charge": -0.84, "hydrogen_bonds_accepted": 0}, {"atoms": "Si2–N1", "group": "NH₂", "length_ang": 1.74, "bond_order": 0.77, "charge": -1.0, "hydrogen_bonds_accepted": 1, "angle_from_the_leaving_atom": 80}, {"atoms": "Si2–N3", "group": "NH₂", "length_ang": 1.741, "bond_order": 0.76, "charge": -1.0, "hydrogen_bonds_accepted": 1, "angle_from_the_leaving_atom": 78}, {"atoms": "Si2–N4", "group": "NH₂", "length_ang": 1.747, "bond_order": 0.74, "charge": -1.0, "hydrogen_bonds_accepted": 1, "angle_from_the_leaving_atom": 81}, {"atoms": "Si2–O11", "group": "OH", "length_ang": 1.685, "bond_order": 0.68, "charge": -0.91, "hydrogen_bonds_accepted": 1, "angle_from_the_leaving_atom": 177}], "other_imaginary_modes_counted_as_real_per_cm": ["26i"]}, {"point": "the products' complex", "molecules": "SiH₉N₃O₂ + NH₃ + 5 H₂O", "free_energy_at_25_C_kJ_per_mol": {"ωB97M-V": -72.3, "PBE0-D3(BJ)": -75.7, "r²SCAN-D4": -88.4, "LC-ωPBE-D3(BJ)": -79.2, "ωB97M-V in C-PCM": -57.8}, "energy_without_thermal_terms_by_ωB97M-V_kJ_per_mol": -129.4, "centre": "Si2", "centre's_charge": 1.75, "centre's_neighbours": [{"atoms": "Si2–N5", "group": "NH₃, which leaves", "length_ang": 5.785, "bond_order": 0, "charge": -0.84, "hydrogen_bonds_accepted": 1}, {"atoms": "Si2–N1", "group": "NH₂", "length_ang": 1.722, "bond_order": 0.82, "charge": -1.05, "hydrogen_bonds_accepted": 0}, {"atoms": "Si2–N3", "group": "NH₃", "length_ang": 1.969, "bond_order": 0.43, "charge": -0.76, "hydrogen_bonds_accepted": 0}, {"atoms": "Si2–N4", "group": "NH₃", "length_ang": 2.024, "bond_order": 0.4, "charge": -0.76, "hydrogen_bonds_accepted": 0}, {"atoms": "Si2–O7", "group": "O", "length_ang": 1.614, "bond_order": 0.85, "charge": -1.05, "hydrogen_bonds_accepted": 3}, {"atoms": "Si2–O12", "group": "OH", "length_ang": 1.697, "bond_order": 0.66, "charge": -0.9, "hydrogen_bonds_accepted": 1}], "imaginary_modes_counted_as_real_per_cm": ["4i"]}], "barrier": {"at_25_C_kJ_per_mol": {"ωB97M-V": 71.0, "PBE0-D3(BJ)": 65.1, "r²SCAN-D4": 56.8, "LC-ωPBE-D3(BJ)": 63.8, "ωB97M-V in C-PCM": 86.9}, "range_over_the_methods_kJ_per_mol": 30.1, "that_range_as_percent_of_ωB97M-V's_barrier": 42, "by_ωB97M-V_it_runs": "from the separate reactants to saddle 1", "its_parts_by_ωB97M-V_kJ_per_mol": {"energy_in_a_vacuum": 77.1, "the_continuum": -56.1, "zero_point_energy": 6.6, "thermal_enthalpy": -0.2, "minus_T_times_entropy": 43.6}, "the_same_rise_by_the_structures'_B3LYP-D4_kJ_per_mol": 65.9}, "rates": [{"celsius": 25, "barrier_by_ωB97M-V_kJ_per_mol": 71.0, "log10_of_the_rate_per_second_in_pure_water": {"ωB97M-V": 0.4, "PBE0-D3(BJ)": 1.4, "r²SCAN-D4": 2.8, "LC-ωPBE-D3(BJ)": 1.6, "ωB97M-V in C-PCM": -2.4}}, {"celsius": 80, "barrier_by_ωB97M-V_kJ_per_mol": 80.2, "log10_of_the_rate_per_second_in_pure_water": {"ωB97M-V": 1.0, "PBE0-D3(BJ)": 2.3, "r²SCAN-D4": 3.1, "LC-ωPBE-D3(BJ)": 2.1, "ωB97M-V in C-PCM": -1.4}}, {"celsius": 160, "barrier_by_ωB97M-V_kJ_per_mol": 94.0, "log10_of_the_rate_per_second_in_pure_water": {"ωB97M-V": 1.6, "PBE0-D3(BJ)": 2.7, "r²SCAN-D4": 3.3, "LC-ωPBE-D3(BJ)": 2.5, "ωB97M-V in C-PCM": -0.3}}], "another_path": {"mechanism": "associative: the centre takes a new group, and the bond breaks afterwards", "points": ["the reactants' complex", {"point": "saddle 3", "what": "Between the two ends of its descents, Si2–O7 forms.", "unstable_mode_per_cm": "124i", "that_mode_mostly_changes": ["Si2–O7"], "free_energy_at_25_C_kJ_per_mol": {"ωB97M-V": 75.3, "PBE0-D3(BJ)": 64.3, "r²SCAN-D4": 60.2, "LC-ωPBE-D3(BJ)": 69.5, "ωB97M-V in C-PCM": 83.7}, "energy_without_thermal_terms_by_ωB97M-V_kJ_per_mol": 15.4, "centre": "Si2", "centre's_charge": 1.75, "centre's_neighbours": [{"atoms": "Si2–N5", "group": "NH₃, which leaves", "length_ang": 1.842, "bond_order": 0.55, "charge": -0.78, "hydrogen_bonds_accepted": 0}, {"atoms": "Si2–N1", "group": "NH₂", "length_ang": 1.721, "bond_order": 0.81, "charge": -1.0, "hydrogen_bonds_accepted": 1, "angle_from_the_leaving_atom": 110}, {"atoms": "Si2–N3", "group": "NH₂", "length_ang": 1.725, "bond_order": 0.81, "charge": -1.06, "hydrogen_bonds_accepted": 0, "angle_from_the_leaving_atom": 103}, {"atoms": "Si2–N4", "group": "NH₂", "length_ang": 1.721, "bond_order": 0.81, "charge": -1.0, "hydrogen_bonds_accepted": 1, "angle_from_the_leaving_atom": 110}, {"atoms": "Si2–O7", "group": "OH", "length_ang": 2.564, "bond_order": 0.15, "charge": -0.93, "hydrogen_bonds_accepted": 2, "angle_from_the_leaving_atom": 73}]}, "intermediate 2", "saddle 2", "the products' complex"], "barrier_at_25_C_kJ_per_mol": {"ωB97M-V": 75.3, "PBE0-D3(BJ)": 67.3, "r²SCAN-D4": 60.3, "LC-ωPBE-D3(BJ)": 69.5, "ωB97M-V in C-PCM": 83.7}}, "net_reaction": {"about": "That bond's reaction with the neutral reagent, between separate molecules in the continuum with no explicit water, each at 1 mol/L but for water, which is pure. Against eight measured equilibria, ωB97M-V's net reactions are 28 kJ/mol (109%) too favourable for the four in which HF replaces a borate's OH, and 6 (47%) off on average for the rest.", "smiles": "N[Si](N)(N)N + O >> N + N[Si](N)(N)O", "free_energy_at_25_C_kJ_per_mol": {"ωB97M-V": -51.2, "PBE0-D3(BJ)": -48.8, "r²SCAN-D4": -53.6, "LC-ωPBE-D3(BJ)": -48.7, "CCSD(T)": -50.5, "ωB97M-V in C-PCM": -54.9}, "energy_without_thermal_terms_by_ωB97M-V_kJ_per_mol": -41.9}, "other_saddles_or_held_points": {"about": "These are the structures' own B3LYP-D4 energies, with no thermal terms, above the reactants' complex. None is on the paths above.", "list": [{"between": ["the reactants' complex", "an adduct"], "is_a_saddle": true, "energy_kJ_per_mol": 82.8, "changing_bonds_ang": ["Si–O 2.41"]}]}, "starts_in_the_search": 7879, "series": ["Si–NH₂, with NH₂ or OH on the centre, in which what changes is the number of OH groups on the centre", "Si–NH₂, with NH₂ or F on the centre, in which what changes is the number of F groups on the centre", "Si–NH₂, with NH₂ or NHSiH₃ on the centre, in which what changes is the number of NHSiH₃ groups on the centre", "Si(NH₂)₃ bound to N, in which what changes is the group that leaves", "Si(NH₂)₃–NH₂ with each etchant"], "structures_ang": {"the separate cluster": ["N -1.198 -1.166 0.421", "Si 0.000 -0.001 -0.001", "N 0.064 1.573 0.702", "N -0.334 0.322 -1.661", "N 1.466 -0.730 0.536", "H -1.166 -1.616 1.333", "H -2.162 -1.032 0.125", "H -0.646 2.262 0.464", "H 0.356 1.682 1.670", "H -0.529 -0.448 -2.296", "H 0.169 1.063 -2.143", "H 2.333 -0.197 0.517", "H 1.647 -1.711 0.332"], "the reactants' complex": ["N 0.138 -1.010 1.020", "Si 1.212 -0.833 -0.317", "N 0.635 0.332 -1.458", "N 1.223 -2.409 -1.053", "N 2.710 -0.156 0.238", "O 1.965 2.269 1.566", "O -0.001 1.815 3.419", "O -2.800 -0.674 -2.267", "O -1.343 -2.971 -2.051", "O -2.033 2.295 1.541", "O -2.532 -0.197 0.467", "O -0.019 2.863 -0.309", "H -2.236 -1.489 -2.275", "H -0.024 -1.955 1.369", "H 1.328 0.710 -2.106", "H -0.191 0.065 -1.993", "H 1.476 -3.195 -0.450", "H 1.771 -2.485 -1.913", "H 3.370 0.160 -0.476", "H 3.225 -0.708 0.926", "H 2.279 1.424 1.151", "H 1.319 2.615 0.905", "H 0.773 1.904 2.805", "H 0.068 0.922 3.791", "H -2.371 -0.057 -2.877", "H -2.658 -0.270 -0.507", "H -1.207 -3.464 -2.874", "H -0.426 -2.792 -1.699", "H -1.392 2.076 2.256", "H 0.262 -0.377 1.810", "H -2.284 1.422 1.153", "H -1.607 -0.521 0.618", "H -0.780 2.720 0.302", "H 0.147 1.973 -0.712"], "saddle 1": ["N 0.080 -1.023 -1.290", "Si -0.621 0.662 -1.040", "N -2.127 0.408 -1.881", "N 0.156 1.833 -1.979", "N -0.969 0.852 0.635", "O 1.774 2.198 2.129", "O 0.420 0.712 4.060", "O -0.430 -1.432 2.222", "O 2.222 -1.450 1.512", "O -1.500 -0.532 -4.475", "O -1.338 -3.044 0.184", "O 1.734 0.649 0.077", "H 0.168 -1.258 -2.285", "H -0.477 -1.782 -0.836", "H -2.726 -0.337 -1.521", "H -2.710 1.238 -2.008", "H -0.291 2.238 -2.797", "H -0.695 -0.657 1.661", "H -1.919 1.167 0.834", "H 1.020 -1.015 -0.870", "H 2.693 2.325 2.407", "H 0.909 1.236 3.382", "H 2.436 0.876 -0.548", "H 0.083 -0.060 3.566", "H 0.535 -1.531 2.022", "H -0.701 -0.045 -4.728", "H 1.008 2.307 -1.700", "H 2.104 -0.605 0.946", "H -1.734 -0.175 -3.577", "H -1.096 -2.570 1.018", "H -0.308 1.385 1.196", "H -2.304 -2.989 0.135", "H 1.821 1.604 1.290", "H 2.781 -1.186 2.257"], "intermediate 1": ["N 0.870 -1.095 -1.850", "Si -0.360 -0.834 -0.622", "N -1.538 -0.081 -2.192", "N 0.598 -1.435 0.792", "N -1.717 -1.904 -0.311", "O 0.550 1.549 2.369", "O 2.599 1.120 -1.460", "O 0.376 2.865 -1.545", "O -3.192 -0.653 1.741", "O 3.001 0.875 1.242", "O -0.679 -0.859 3.134", "O -0.509 0.759 -0.082", "H 0.627 -1.127 -2.838", "H -2.349 -2.158 -1.069", "H -1.075 0.698 -2.667", "H -2.424 0.286 -1.836", "H 0.814 -2.432 0.741", "H -0.206 -1.150 2.285", "H -0.138 0.978 0.803", "H 2.022 0.328 -1.640", "H 0.179 0.753 2.815", "H 1.969 1.870 -1.533", "H -1.510 -2.740 0.235", "H -1.602 -0.731 2.829", "H 0.377 3.643 -0.968", "H -0.022 2.139 -1.000", "H 1.492 -0.958 0.918", "H 2.896 0.993 0.261", "H 1.539 -1.838 -1.650", "H 3.782 1.395 1.481", "H -2.716 -1.056 0.960", "H -1.770 -0.770 -2.913", "H 1.460 1.301 2.085", "H -3.343 0.270 1.488"], "intermediate 2": ["N 1.701 0.871 0.030", "Si 0.155 0.367 -0.638", "N -0.718 -0.966 0.115", "N -0.400 0.905 -2.225", "N 1.209 -1.119 -1.631", "O 1.911 0.338 2.793", "O 0.796 -2.128 2.162", "O 2.647 -2.923 0.315", "O -3.015 0.035 -2.507", "O -3.476 1.451 -0.189", "O -0.686 1.612 0.250", "O -0.534 1.695 2.939", "H 1.756 1.870 0.227", "H 2.557 0.591 -0.444", "H -0.879 -1.809 -0.434", "H -1.594 -0.706 0.566", "H 0.129 0.636 -3.054", "H -0.603 1.902 -2.286", "H 1.904 -0.734 -2.277", "H 0.600 -1.719 -2.195", "H -3.429 0.945 -1.038", "H 1.925 0.465 1.805", "H 0.216 -1.723 1.456", "H 1.230 -1.335 2.555", "H 3.496 -2.526 0.562", "H 1.721 -1.741 -0.985", "H -2.040 0.274 -2.450", "H -3.053 -0.917 -2.330", "H -3.914 2.285 -0.417", "H 2.027 -2.671 1.048", "H -0.588 1.691 1.942", "H -1.655 1.619 0.103", "H -0.497 2.630 3.187", "H 1.100 0.835 3.044"], "saddle 2": ["N 1.611 0.863 0.029", "Si 0.014 0.480 -0.545", "N -0.682 -0.992 0.068", "N -0.451 0.873 -2.183", "N 1.389 -1.361 -1.811", "O 1.840 0.395 2.809", "O 0.884 -2.125 2.105", "O 2.908 -3.007 0.477", "O -3.134 0.196 -2.464", "O -3.526 1.652 -0.172", "O -0.821 1.654 0.329", "O -0.633 1.711 3.061", "H 1.779 1.868 0.099", "H 2.399 0.441 -0.458", "H -0.740 -1.785 -0.568", "H -1.597 -0.859 0.503", "H 0.086 0.448 -2.936", "H -0.516 1.877 -2.363", "H 2.085 -0.967 -2.449", "H 0.810 -1.988 -2.373", "H -3.511 1.131 -1.015", "H 1.838 0.532 1.823", "H 0.300 -1.743 1.391", "H 1.261 -1.316 2.522", "H 3.657 -2.415 0.638", "H 1.901 -1.950 -1.144", "H -2.147 0.366 -2.410", "H -3.236 -0.753 -2.296", "H -3.892 2.516 -0.415", "H 2.203 -2.693 1.100", "H -0.712 1.735 2.074", "H -1.794 1.710 0.159", "H -0.593 2.639 3.334", "H 1.021 0.866 3.082"], "the products' complex": ["N -2.167 -2.080 -0.854", "Si -1.248 -1.028 0.154", "N -2.071 0.520 -0.742", "N -0.597 -2.663 1.155", "N 3.435 2.273 0.959", "O 1.993 -0.865 1.808", "O 0.263 -0.550 -0.152", "O 0.815 2.072 -0.001", "O -0.910 2.157 2.176", "O 1.127 -0.768 -2.587", "O -1.129 0.420 -3.567", "O -1.940 -0.433 1.585", "H -2.058 -3.090 -0.863", "H 3.458 2.201 1.979", "H -1.752 1.396 -0.321", "H -3.093 0.527 -0.690", "H 0.077 -2.397 1.880", "H -0.091 -3.289 0.521", "H -1.848 -0.966 2.386", "H -2.683 -1.758 -1.667", "H 1.892 -0.077 2.362", "H 0.634 1.094 -0.094", "H 4.022 1.515 0.602", "H -0.261 0.026 -3.291", "H -0.268 2.215 1.427", "H 1.752 2.138 0.333", "H -1.325 -3.225 1.606", "H 0.823 -0.694 -1.620", "H -0.907 1.296 -3.915", "H 1.921 -0.217 -2.650", "H 3.909 3.147 0.718", "H -1.810 0.559 -1.743", "H 1.346 -0.724 1.049", "H -1.310 1.270 2.058"], "saddle 3": ["N 0.948 -1.843 1.043", "Si 0.224 -1.226 -0.391", "N -0.878 -2.479 -0.828", "N 1.025 -0.895 -1.879", "N -0.895 0.174 0.032", "O 1.206 2.823 -1.168", "O 1.717 0.745 0.286", "O 1.103 1.580 2.658", "O -2.616 -0.394 2.301", "O -0.169 -0.733 3.426", "O 0.007 1.421 -3.206", "O -2.496 1.051 -2.225", "H 1.829 -1.422 1.327", "H 1.011 -2.860 1.090", "H -1.457 -2.907 -0.107", "H -1.413 -2.394 -1.690", "H 1.913 -0.402 -1.819", "H 1.106 -1.692 -2.511", "H -0.378 1.011 0.314", "H -1.543 -0.072 0.810", "H 1.468 2.012 -0.596", "H 2.038 3.267 -1.387", "H 2.655 0.514 0.235", "H -1.502 0.437 -0.773", "H 1.405 1.253 1.732", "H 1.917 1.792 3.137", "H -3.049 -1.260 2.268", "H -1.786 -0.542 2.827", "H 0.159 -1.248 2.647", "H 0.268 0.144 3.284", "H 0.306 0.541 -2.864", "H 0.423 2.040 -2.556", "H -1.639 1.235 -2.693", "H -2.906 0.329 -2.726"]}, "run_times": ["search by a learned potential (OrbMol-v2) plus a model of solvation (34 atoms): 1,365 s on 32 vCPUs (AMD EPYC).", "convergence of saddles, with the descents to their ends, by B3LYP-D4 in C-PCM water, in PySCF, 5 runs (34 atoms): 332 to 1,136 s each on 8 vCPUs (AMD EPYC, Intel Xeon).", "relaxation of the lowest candidates by B3LYP-D4 in C-PCM water, in PySCF, 4 runs (34 atoms): 387 to 618 s each on 8 vCPUs (AMD EPYC).", "vibrations by B3LYP-D4 in C-PCM water, in PySCF, 7 runs (34 atoms): 703 to 1,227 s each on 32 vCPUs (AMD EPYC, Intel Xeon).", "search by a learned potential (OrbMol-v2) plus a model of solvation, 3 runs (12 to 21 atoms): 99 to 900 s each on 16 vCPUs (AMD EPYC).", "relaxation of the lowest candidates by B3LYP-D4 in C-PCM water, in PySCF, 5 runs (3 to 21 atoms): 17 to 242 s each on 4 vCPUs (AMD EPYC, Intel Xeon).", "vibrations by B3LYP-D4 in C-PCM water, in PySCF, 4 runs (3 to 13 atoms): 7 to 191 s each on 4 vCPUs (AMD EPYC).", "vibrations by B3LYP-D4 in C-PCM water, in PySCF (21 atoms): 243 s on 16 vCPUs (AMD EPYC).", "search by a learned potential (OrbMol-v2) plus a model of solvation, 2 runs (3 to 4 atoms): 10 to 14 s each on 4 vCPUs (AMD EPYC).", "def2-TZVPD single points in PySCF, in four functionals in SMD water, and in ωB97M-V also in C-PCM and a vacuum, 7 runs (34 atoms): 610 to 995 s each on 8 vCPUs (AMD EPYC, Intel Xeon).", "def2-TZVPD single points in PySCF, in four functionals in SMD water, and in ωB97M-V also in C-PCM and a vacuum, 5 runs (3 to 21 atoms): 14 to 243 s each on 4 vCPUs (AMD EPYC)."]}